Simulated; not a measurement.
{"formula": "Rb2TiI4Br2", "space_group": "C2/m", "property": "relaxed structure and formation energy", "method": {"name": "r²SCAN+rVV10", "program": "dft"}, "notes": ["A learned potential took the relaxation's first steps, and DFT finished it. No distortion of lower symmetry was looked for, except any that an order of spins or orbitals brings, so the crystal may be unstable against one.", "The values with spin–orbit coupling rest on a further run, with no atom moved. All the others leave it out.", "The hull is built from a list of measured and predicted phases of these elements, in the same method. Most of those were relaxed by a learned potential and then loosely by DFT, which in a few left the potential's cell as it was.", "In our tests the cohesive energies of 22 transition metals missed by 0.4 eV per atom on average, and a compound carries its elements' errors in proportion.", "Our list of phases has no other structure of this formula, so none was compared.", "The gap of a halide in r²SCAN+rVV10 is typically 25 to 35% too narrow, by our tests.", "With spin–orbit coupling a gap in r²SCAN+rVV10 is usually too narrow, so it needn't be nearer the real one than the gap without."], "structure": {"cell": {"a": 12.873, "b": 7.915, "c": 6.491, "beta": 96.91}, "sites": [["Rb", "4i", 0.3451, 0, 0.7136], ["Ti", "2a", 0, 0, 0], ["I", "8j", 0.1008, 0.248, 0.7954], ["Br", "4i", 0.1465, 0, 0.2832]], "relaxed_in": "r²SCAN+rVV10", "before_relaxation": {"source": "a calculated one from the Alexandria database", "space_group": "C2/m", "cell": {"a": 13.337, "b": 8.074, "c": 6.839, "beta": 98.01}, "sites": [["Rb", "4i", 0.3374, 0, 0.7337], ["Ti", "2a", 0, 0, 0], ["I", "8j", 0.0933, 0.2446, 0.7994], ["Br", "4i", 0.1477, 0, 0.2684]]}}, "values": {"formation_energy_eV_per_atom": -1.387, "energy_above_hull_meV_per_atom": 22, "cohesive_energy_eV_per_atom": 3.09, "band_gap_eV": 1.16, "gap_is_direct": false, "least_direct_gap_eV": 1.2, "density_g_per_cm3": 4.48, "volume_Å3_per_atom": 36.48, "magnetic_order": "none", "formation_energy_with_spin_orbit_eV_per_atom": -1.377, "band_gap_with_spin_orbit_eV": 1.04, "least_direct_gap_with_spin_orbit_eV": 1.07, "dimensions_of_bonding": 3, "is_polar": false, "nearest_neighbours_Å": {"Ti–Br": 2.47, "Ti–I": 2.78, "Rb–Br": 3.55}, "neighbours": {"Rb": "3 Br (1 at 3.55 and 2 at 3.96 Å) and 8 I at 3.75 to 3.99 Å [1 more Br at 4.74 Å]", "Ti": "2 Br at 2.47 Å (180° apart) and 4 I at 2.78 Å [TiBr₂I₄ octahedron]", "I": "1 Ti at 2.78 Å and 4 Rb at 3.75 to 3.99 Å", "Br": "1 Ti at 2.47 Å and 3 Rb (1 at 3.55 and 2 at 3.96 Å)"}, "lowest_mixture_of_other_formulas": [{"formula": "Rb2TiI6", "space_group": "Fm-3m", "share_of_atoms": 0.667, "formation_energy_eV_per_atom": -1.258, "structure_is_by_analogy": true}, {"formula": "Rb2TiBr6", "space_group": "Fm-3m", "share_of_atoms": 0.333, "formation_energy_eV_per_atom": -1.71, "structure_is_by_analogy": true}], "energy_above_that_mixture_meV_per_atom": 22}, "notes_on_the_results": {"notes": ["The formation energy is relative to bcc Rb, ω-Ti (lower in r²SCAN+rVV10 than its usual form), solid I₂ and solid Br₂.", "No moments survive from a start with parallel spins.", "The band gap is indirect, from a point near k = (0.27, 0, 0.28) to the zone-boundary point k = (1, 0, −0.5). The least direct gap lies at a point near k = (0.33, 0, 0.33). Here k is in the reciprocal axes of the conventional cell."], "on_the_method": {"known_error": "On compounds with a large volume per atom in our tests, it missed measured formation enthalpies by 0.06 eV per atom and volumes by 1.7% on average. Its competing phases and elements may have used any of our builds. Put on one zero, their energies agreed within 0.13 meV per atom in nine of ten, but about one magnetic run in fifty ended in another state."}}, "run_times": {"relaxation_and_ground_state": ["The learned potential PET-MAD, first guess at the structure, which DFT may not use (9 atoms): 8 s on 4 vCPUs (Intel Xeon).", "r²SCAN+rVV10 single point, 2 runs (9 atoms): 7 s (24 k-points) and 18 s (30 k-points, spin-polarised) on 4 vCPUs (Intel Xeon).", "r²SCAN+rVV10 relaxation, 2 runs (9 atoms): 9 s (135 k-points, 3 steps) and 12 s (30 k-points, 8 steps) on 16 vCPUs.", "r²SCAN+rVV10 single point with band energies (9 atoms, 30 k-points, bands at 77 k-points): 5 s on 16 vCPUs (AMD EPYC).", "r²SCAN+rVV10 single point with band energies, 2 runs (9 atoms, 30 k-points): 14 s (bands at 15 k-points) and 22 s (bands at 39 k-points) on 4 vCPUs (Intel Xeon).", "r²SCAN+rVV10+SOC single point with band energies, 2 runs (9 atoms, 24 k-points): 7 s (bands at 12 k-points) and 11 s (with a search for the band edges over many further k-points) on 16 vCPUs (Intel Xeon).", "Together these used 16 vCPU-minutes."]}}